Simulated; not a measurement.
{"formula": "Rb2K3US6", "space_group": "C2/m", "property": "plasma frequency and Fermi velocity", "method": {"name": "r²SCAN+rVV10", "program": "The DFT code and BoltzTraP2 26.3.1", "known_error": "In our tests on 28 metals, its plasma frequencies missed the measured ones by 13% in the median and were mostly too high, most of all in the magnets Fe and FeSn, at 1.7 and 2.6 times the measured."}, "notes": ["BoltzTraP2 interpolated the bands from 464 irreducible k-points. The sums over the Fermi surface are at 300 K, without spin–orbit coupling. The plasma frequency is Drude's, unscreened. All electrons are taken to have one mean free path λ, which isn't calculated. Correlations that make electrons heavier are left out.", "In reality an actinide's 5f bands are much changed by spin–orbit coupling and by correlation, which are left out, so these figures are only a rough guide wherever those bands reach the Fermi level.", "These are the figures of the magnetic order that is given, and can change much with that order.", "The remaining notes are on the crystal's structure and ground state.", "r²SCAN+rVV10 can give a metal moments that are too large, or that the real one lacks, and can choose the wrong order."], "values": {"plasma_frequency_eV": 0.64, "rms_fermi_velocity_1e5_m_per_s": 0.85, "resistivity_times_mean_free_path_1e-16_ohm_m2": 109, "lowest_plasma_frequency_eV": 0.4, "highest_plasma_frequency_eV": 0.9, "resistivity_times_mean_free_path_along_best_axis_1e-16_ohm_m2": 60.0, "resistivity_times_mean_free_path_along_worst_axis_1e-16_ohm_m2": 231, "spin_polarisation_of_current_percent": -100}, "structure": {"cell": {"a": 7.916, "b": 13.445, "c": 7.36, "beta": 111.62}, "sites": [["Rb", "4g", 0, 0.1642, 0], ["K", "2c", 0, 0, 0.5], ["K", "4h", 0, 0.3191, 0.5], ["U", "2b", 0, 0.5, 0], ["S", "4i", 0.3148, 0, 0.2194], ["S", "8j", 0.2071, 0.3645, 0.2177]], "relaxed_in": "r²SCAN+rVV10", "starting_structure": "a calculated one from the Alexandria database"}, "ground_state": {"method": "r²SCAN+rVV10", "program": "dft", "energy_above_hull_meV_per_atom": 87, "magnetic_order": "ferromagnetic"}, "notes_on_the_results": {"notes": ["The plasma frequency is 0.90 eV at 9° from c, 0.50 at 9° from the normal to the bc plane and 0.40 along b, with a root mean square of 0.64.", "The resistivity times λ is 60.0 × 10⁻¹⁶ Ω m² at 6° from c, 155 at 6° from the normal to the bc plane and 231 along b, with a harmonic mean of 109.", "The mean plasma frequency is 0.02 eV for the majority spin and 0.64 eV for the minority spin, which add in squares. In these sums the two spins have 0.00 and 0.65 states per eV and atom. With one relaxation time, the current's spin polarisation is 100%, in favour of the minority spin.", "The remaining notes are on the crystal's structure and ground state.", "The ground state's Fermi level lies about 0.2 eV below a gap of about 1.1 eV, with 1 hole between them for every 12 atoms."]}, "run_times": {"this_property": ["r²SCAN+rVV10 single point with band energies, 5 runs (12 atoms, 288 k-points, spin-polarised): from 48 s (bands at 183 k-points) to 87 s (bands at 320 k-points) on 16 vCPUs (Intel Xeon), summing to 6.0 min.", "BoltzTraP2, band interpolation and Boltzmann transport, 3 runs (12 atoms, 6 bands): from 4 s (76 irreducible k-points) to 4 s (464 irreducible k-points) on 4 vCPUs (Intel Xeon), summing to 12 s.", "Together these used 97 vCPU-minutes."]}}